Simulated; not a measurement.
{"formula": "LaNiIrAs2", "space_group": "P4/nmm", "property": "band gap", "method": {"name": "HSE06, without phonons or spin–orbit coupling, but for the values that name the coupling", "program": "dft", "known_error": "In our tests HSE06 closed several narrow gaps, of up to 0.3 eV, and an optical one of 0.75 eV. A zero can also be false where the real crystal has a lower symmetry."}, "values": {"band_gap_eV": 0.0, "band_gap_with_spin_orbit_eV": 0.0}, "structure": {"origin_choice": 2, "cell": {"a": 4.338, "c": 9.642}, "sites": [["La", "2c", 0.25, 0.25, 0.2442], ["Ni", "2a", 0.75, 0.25, 0], ["Ir", "2c", 0.25, 0.25, 0.6188], ["As", "2b", 0.75, 0.25, 0.5], ["As", "2c", 0.25, 0.25, 0.8788]], "relaxed_in": "r²SCAN", "starting_structure": "a calculated one, made by putting other elements into a structure from the Materials Project or the Crystallography Open Database and relaxing it with the learned potential PET-OMat"}, "ground_state": {"method": "r²SCAN", "program": "dft", "energy_above_hull_meV_per_atom": 8, "band_gap_eV": 0.0, "band_gap_with_spin_orbit_eV": 0.0, "magnetic_order": "none"}, "notes_on_the_results": {"notes": ["When HSE06 is made self-consistent with spin–orbit coupling, there is still no gap."]}, "run_times": {"this_property": ["HSE06 single point with band energies (10 atoms, 72 k-points, bands at 6 k-points): 25 s on 16 vCPUs (AMD EPYC).", "r²SCAN+SOC single point with band energies (10 atoms, 144 k-points, with a search for the band edges over many further k-points): 25 s on 16 vCPUs (AMD EPYC).", "HSE06+SOC single point with band energies (10 atoms, 72 k-points, bands at 3 k-points): 2.8 min on 32 vCPUs (AMD EPYC).", "Together these used 1.7 vCPU-hours."]}}